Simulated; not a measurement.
{"formula": "LaRhSn5", "space_group": "P4/mmm", "property": "plasma frequency and Fermi velocity", "method": {"name": "r²SCAN", "program": "The DFT code and BoltzTraP2 26.3.1", "known_error": "In our tests on 28 metals, its plasma frequencies missed the measured ones by 13% in the median and were mostly too high, most of all in the magnets Fe and FeSn, at 1.7 and 2.6 times the measured."}, "notes": ["BoltzTraP2 interpolated the bands from 13804 irreducible k-points. The sums over the Fermi surface are at 300 K, without spin–orbit coupling. The plasma frequency is Drude's, unscreened. All electrons are taken to have one mean free path λ, which isn't calculated. Correlations that make electrons heavier are left out.", "The remaining notes are on the crystal's structure and ground state.", "r²SCAN puts grey tin, the reference for Sn, about 0.1 eV per atom too far below white tin, the metal (against the real difference in Mehl et al., arXiv:2010.07168). So a metal's formation energy can be about 0.1 eV too high for each Sn atom, as our fit to measured intermetallics also finds, with a wide scatter. That changes its energy above the hull only where elemental Sn is a competing phase."], "structure": {"cell": {"a": 4.71, "c": 7.824}, "sites": [["La", "1a", 0, 0, 0], ["Rh", "1b", 0, 0, 0.5], ["Sn", "1c", 0.5, 0.5, 0], ["Sn", "4i", 0, 0.5, 0.3083]], "relaxed_in": "r²SCAN", "starting_structure": "a calculated one from the Alexandria database"}, "values": {"plasma_frequency_eV": 4.19, "rms_fermi_velocity_1e5_m_per_s": 5.4, "resistivity_times_mean_free_path_1e-16_ohm_m2": 16.8, "lowest_plasma_frequency_eV": 3.68, "highest_plasma_frequency_eV": 4.43, "resistivity_times_mean_free_path_along_best_axis_1e-16_ohm_m2": 15.5, "resistivity_times_mean_free_path_along_worst_axis_1e-16_ohm_m2": 20.1}, "ground_state": {"method": "r²SCAN", "program": "dft", "energy_above_hull_meV_per_atom": 79, "magnetic_order": "none"}, "notes_on_the_results": {"notes": ["The plasma frequency is 4.43 eV in the ab plane and 3.68 along c, with a root mean square of 4.19. On their own k-mesh, these sums have 0.57 states per eV and atom at the Fermi level.", "The resistivity times λ is 15.5 × 10⁻¹⁶ Ω m² in the ab plane and 20.1 along c, with a harmonic mean of 16.8."]}, "run_times": {"this_property": ["r²SCAN single point with band energies, 2 runs (7 atoms, 294 k-points): 14 s (bands at 50 k-points) and 15 s (bands at 126 k-points) on 4 vCPUs (AMD EPYC).", "r²SCAN single point with band energies, 18 runs (7 atoms, 294 k-points): from 9 s (bands at 292 k-points) to 40 s (bands at 2,301 k-points) on 16 vCPUs (AMD EPYC), summing to 6.7 min.", "BoltzTraP2, band interpolation and Boltzmann transport, 5 runs (7 atoms, 6 bands): from 4 s (50 irreducible k-points) to 28 s (1,920 irreducible k-points) on 4 vCPUs (AMD EPYC), summing to 56 s.", "BoltzTraP2, band interpolation and Boltzmann transport, 2 runs (7 atoms, 6 bands): 1.8 min (5,040 irreducible k-points) and 18 min (13,804 irreducible k-points) on 32 vCPUs (Intel Xeon).", "Together these used 12 vCPU-hours."]}}